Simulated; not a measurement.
{"material": "A free film of monoclinic (P2₁/c) HfO2 with (011) faces, 8 layers of cations thick, at its crystal's own lattice, with 1 × (O replaced by NH) on each face of the cell", "series": ["A free film of monoclinic (P2₁/c) HfO2 with (011) faces, 8 layers of cations thick, at its crystal's own lattice, with both faces ended alike. What changes is the ending.", "A free film of a compound in the phase monoclinic (P2₁/c) with (011) faces, 8 layers of cations thick, at its crystal's own lattice, with 1 × (O replaced by NH) on each face of the cell. What changes is the compound.", "A free film of monoclinic (P2₁/c) HfO2 with (011) faces, 8 layers of cations thick, at its crystal's own lattice, with n × (O replaced by NH) on each face of the cell. What changes is the number n.", "A free film of HfO2 with faces that come from the fluorite cube's {110}, 8 layers of cations thick, at its crystal's own lattice, with 1 × (O replaced by NH) on each face of the cell. What changes is the phase and its face."], "method": "Plane-wave PAW DFT in VASP 6.6.1, with static nuclei and a 600 eV cutoff, on a neutral periodic film of Hf16O30N2H2 with 14 Å of vacuum and a dipole correction. It was cut from the crystal's r²SCAN+rVV10 structure (indexed on a cell of 5.087, 5.183 and 5.249 Å at 90.0°, 99.3° and 90.0°), with a face of 5.087 × 7.377 Å at 83.4°. Energies are on a 3×1 k-mesh that is shifted off Γ. Levels are on a 2×2 one with Γ, which can miss a band's edge, and so are HSE06's energies, as differences from r²SCAN+rVV10's. One-shot HSE06 is HSE06's energy and levels on r²SCAN+rVV10's orbitals, without self-consistency. There is no vibrational energy, substrate or electrode. The learned potential PET-MAD, with an electrostatic term of ours, relaxed 572 arrangements of a face on 2 cuts of the crystal, with the inside held, and then 40 whole films. With its steps, r²SCAN+rVV10 relaxed 1 structure. No larger cell was searched, and no other phase unless the film fell into it. Every atom was free, with no symmetry. The other functionals' values are single points on that structure and on its crystal's. By our own marks, a film keeps its phase if at most a twentieth of its middle layers' bonds break, as few are new, and as vectors they lie within 0.42 Å of the crystal's on average. A bond that moves by over 1.2 Å counts as broken.", "known_errors": ["We have no measured energy for this sort of ending.", "The crystals' ionisation energies in HSE06, one-shot or self-consistent, against 9 from photoemission on oxides and GaN: 7% off on average (our mark is 10%), and 3 are too large in size; the changes between them are 71% off (mark 50%), and 24 of 27 go the right way. This missed our marks.", "A search with twice the effort, from another seed, found a lower form, by over 0.02 J/m², in 3 of 34 films with an ending or moved ions that keep their phase. The largest gain was 0.09 J/m², or 8% of their mean surface energy.", "The records give the forms so found, but a film with no such start may have missed as much.", "With hydrogen on the faces, the levels depend on which of several nearly tied arrangements is lowest. In 33 of our first 94 watered films with several forms, those within 0.1 eV of each other differed by over 0.5 eV in the vacuum's step, and by up to 1.9 eV, or 30% of an ionisation energy.", "In PBEsol, Quantum ESPRESSO's energies for each area differ from VASP's by 1.1% on average, in 82 of our bare films.", "On average over the 348 of our bare HfO2 films that had both, one-shot HSE06 differs from self-consistent HSE06 by 0.3% in the energy for each area, +0.05 eV (+0.6%) in the ionisation energy and +0.13 eV (+2.5%) in the gap.", "Another code, our DFT code, with its own PAW files, puts the polar, antipolar and tetragonal crystals' r²SCAN+rVV10 energies over the monoclinic's within 2.1 meV per cation of VASP's, and within 3.5%."], "thickness_at_the_crystal's_density_nm": 1.47, "r²SCAN+rVV10_phase": "Of the 78 bonds that its middle has as cut, it has broken 0, and it has made 0 new. As vectors they lie 0.06 Å from the crystal's. The coordination there is 6.8. So it keeps its phase.", "energies": {"about": "The film's energy over that of its crystal and the gases, for the area of its two faces, so it's their mean. The cell takes up 2 NH3 and gives off 2 H2O, as free molecules at 0 K.", "surface_energy_J_per_m2": {"r²SCAN+rVV10": 2.403, "r²SCAN": 2.187, "PBEsol": 2.032, "LDA": 2.241, "one-shot HSE06": 2.017, "HSE06": 2.013, "spread_as_percent_of_the_main_value": 16}, "the_compound's_usual_phase": "monoclinic (P2₁/c)", "the_film's_energy_over_that_phase's_crystal_and_the_gases_meV_per_cation": {"r²SCAN+rVV10": 698.9, "r²SCAN": 635.9, "PBEsol": 590.9, "LDA": 651.7, "one-shot HSE06": 586.6, "HSE06": 585.4}, "coverage": "2.68 × (O replaced by NH) per nm²", "energy_of_the_change_from_the_bare_film_eV": {"for": "each (O replaced by NH)", "r²SCAN+rVV10": 0.976, "r²SCAN": 1.012, "PBEsol": 0.925, "LDA": 0.951, "one-shot HSE06": 0.937, "HSE06": 0.938, "methods_agree_on_the_sign": "yes"}}, "r²SCAN+rVV10_stress": {"about": "The film's stress beyond its crystal's, as the mean of its two faces. It's positive where a face would shrink, and x is along the cell's first axis.", "surface_stress_N_per_m": {"xx": -1.06, "yy": 2.51, "xy": 0.84}}, "levels_eV": {"the_top's_vacuum_over_the_bottom's": {"r²SCAN+rVV10": 0.01, "r²SCAN": 0.01, "PBEsol": 0.0, "LDA": 0.0, "HSE06": 0.01}, "about_the_edges": "Against the vacuum beside each face. The film's own edges are its last filled and first empty levels, wherever in the film they lie. The crystal's edges are those of the bulk, placed by the mean potential at the middle layers' cations, so they leave out surface states and confinement.", "the_film's_own_edges": {"r²SCAN+rVV10": {"top": {"ionisation_energy": 6.2, "electron_affinity": 1.8}, "bottom": {"ionisation_energy": 6.2, "electron_affinity": 1.8}, "gap": 4.4}, "one-shot HSE06": {"top": {"ionisation_energy": 6.84, "electron_affinity": 1.45}, "bottom": {"ionisation_energy": 6.84, "electron_affinity": 1.44}, "gap": 5.4}, "HSE06": {"top": {"ionisation_energy": 6.79, "electron_affinity": 1.5}, "bottom": {"ionisation_energy": 6.78, "electron_affinity": 1.49}, "gap": 5.29}}, "the_crystal's_edges": {"r²SCAN+rVV10": {"top": {"ionisation_energy": 6.41, "electron_affinity": 1.85}, "bottom": {"ionisation_energy": 6.4, "electron_affinity": 1.85}, "gap": 4.56}, "one-shot HSE06": {"top": {"ionisation_energy": 7.14, "electron_affinity": 1.39}, "bottom": {"ionisation_energy": 7.14, "electron_affinity": 1.38}, "gap": 5.75}, "HSE06": {"top": {"ionisation_energy": 7.06, "electron_affinity": 1.41}, "bottom": {"ionisation_energy": 7.05, "electron_affinity": 1.4}, "gap": 5.65}}, "change_in_the_crystal's_ionisation_energy_from_the_bare_film_as_the_faces'_mean": {"r²SCAN+rVV10": 0.04, "one-shot HSE06": 0.04, "HSE06": 0.04, "methods_agree_on_the_sign": "too close to tell"}}, "r²SCAN+rVV10_structure": {"about": "Coordinations are Hoppe's effective ones, with their weighted bond lengths. An anion's charge is Bader's, with its hydrogens'. A face's anions are those down to 1.2 Å under its outer layer of cations.", "space_group_within_0.05_A": "P-1", "its_cut_leaves_two_like_faces": true, "the_crystal": {"coordination": 6.8, "bond_A": 2.125, "bader_charge_e": 2.65, "anions": ["4 O on 3 cations at 2.08 Å, -1.30 e", "4 O on 4 cations at 2.19 Å, -1.35 e"]}, "layers_of_cations_from_the_top": {"coordination": [5.3, 6.2, 6.8, 6.8, 6.8, 6.8, 6.2, 5.3], "bond_A": [2.076, 2.12, 2.125, 2.128, 2.128, 2.125, 2.12, 2.077], "bader_charge_e": [2.56, 2.63, 2.65, 2.65, 2.65, 2.65, 2.63, 2.56]}, "spacings_between_them_A": [1.291, 2.244, 1.484, 2.166, 1.484, 2.244, 1.291], "their_changes_from_the_crystal's_percent": [-15.3, 4.8, -2.6, 1.2, -2.6, 4.9, -15.3], "each_face's_anions_and_any_foreign_ones_inside": {"top": ["1 NH on 3 cations at 2.30 Å, -1.23 e", "1 O on 2 cations at 1.97 Å, -1.22 e", "3 O on 3 cations at 2.10 Å, -1.32 e"], "bottom": ["1 NH on 3 cations at 2.30 Å, -1.23 e", "1 O on 2 cations at 1.97 Å, -1.22 e", "3 O on 3 cations at 2.10 Å, -1.32 e"]}, "cell_A": [[5.087, 0.0, 0.0], [0.849, 7.328, 0.0], [0.0, 0.0, 28.9]], "fractional_positions": {"H": "0.9656 0.1278 0.7579; 0.9537 0.3745 0.2421", "N": "0.8143 0.1334 0.7347; 0.1051 0.3690 0.2653", "O": "0.2452 0.4922 0.7307; 0.7429 0.6505 0.7208; 0.2335 0.8601 0.6978; 0.4162 0.1672 0.6835; 0.9116 0.3674 0.6593; 0.8065 0.8852 0.6536; 0.4386 0.5169 0.6485; 0.3127 0.9910 0.6042; 0.9481 0.6255 0.5990; 0.8450 0.1423 0.5939; 0.3416 0.3413 0.5654; 0.4978 0.6616 0.5606; 0.9926 0.8639 0.5322; 0.8880 0.3803 0.5282; 0.5218 0.0085 0.5225; 0.3973 0.4941 0.4775; 0.0311 0.1223 0.4718; 0.9265 0.6387 0.4678; 0.4213 0.8409 0.4395; 0.5776 0.1612 0.4347; 0.0742 0.3603 0.4062; 0.9711 0.8770 0.4010; 0.6064 0.5115 0.3958; 0.4807 0.9857 0.3515; 0.1129 0.6173 0.3464; 0.0077 0.1351 0.3407; 0.5033 0.3353 0.3164; 0.6857 0.6424 0.3023; 0.1765 0.8520 0.2792; 0.6741 0.0102 0.2693", "Hf": "0.6033 0.9199 0.7119; 0.5943 0.3920 0.7104; 0.0801 0.6222 0.6750; 0.0772 0.0952 0.6580; 0.6777 0.4216 0.5948; 0.6819 0.8762 0.5829; 0.1560 0.1264 0.5422; 0.1596 0.5848 0.5327; 0.7595 0.9177 0.4673; 0.7631 0.3761 0.4578; 0.2373 0.6263 0.4171; 0.2416 0.0809 0.4052; 0.8421 0.4073 0.3420; 0.8392 0.8804 0.3250; 0.3250 0.1105 0.2896; 0.3160 0.5826 0.2881"}}, "run_times": ["a crystal's r²SCAN+rVV10 relaxation in VASP, with steps from PET-MAD (12 atoms): 473 s on 16 vCPUs (AMD EPYC).", "a search of the faces with the learned potential PET-MAD, 7 runs (48 to 50 atoms): 98 to 178 s each on 16 vCPUs (AMD EPYC, Intel Xeon).", "a film's r²SCAN+rVV10 relaxation in VASP, with steps from PET-MAD, 2 runs (48 to 50 atoms): 456 to 614 s each on 16 vCPUs (AMD EPYC, Intel Xeon).", "relaxations with the learned potential PET-MAD, 5 runs (48 to 50 atoms): 20 to 46 s each on 8 vCPUs (AMD EPYC, Intel Xeon).", "a film's single points in VASP, in r²SCAN+rVV10, r²SCAN, PBEsol and the LDA, with Bader's charges by critic2, 2 runs (48 to 50 atoms): 907 to 1,733 s each on 16 vCPUs (AMD EPYC).", "a film's one-shot HSE06 single point in VASP, after one in r²SCAN+rVV10, 2 runs (48 to 50 atoms): 457 to 588 s each on 16 vCPUs (AMD EPYC, Intel Xeon).", "a film's HSE06 single point in VASP, after one in r²SCAN+rVV10, 2 runs (48 to 50 atoms): 3,229 to 4,072 s each on 32 vCPUs (AMD EPYC).", "a crystal's single points in VASP, in r²SCAN+rVV10, r²SCAN, PBEsol and the LDA, with Bader's charges by critic2 (12 atoms): 224 s on 8 vCPUs (AMD EPYC).", "a crystal's one-shot HSE06 single point in VASP, after one in r²SCAN+rVV10, 2 runs (12 atoms): 135 to 172 s each on 8 vCPUs (AMD EPYC).", "a crystal's HSE06 single point in VASP, after one in r²SCAN+rVV10, 2 runs (12 atoms): 583 to 598 s each on 32 vCPUs (AMD EPYC).", "a crystal's single points in VASP, in r²SCAN+rVV10, r²SCAN, PBEsol and the LDA, with Bader's charges by critic2 (12 atoms): 176 s on 16 vCPUs (AMD EPYC).", "a molecule's r²SCAN+rVV10 relaxation in VASP, and its single points in the other functionals, 2 runs (3 to 4 atoms): 344 to 457 s each on 16 vCPUs (AMD EPYC, Intel Xeon)."]}